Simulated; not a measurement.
{"formula": "Ba2AgGa4Al3", "space_group": "P-4m2", "property": "plasma frequency and Fermi velocity", "method": {"name": "r²SCAN", "program": "The DFT code and BoltzTraP2 26.3.1", "known_error": "In our tests on 28 metals, its plasma frequencies missed the measured ones by 13% in the median and were mostly too high, most of all in the magnets Fe and FeSn, at 1.7 and 2.6 times the measured."}, "notes": ["BoltzTraP2 interpolated the bands from 3927 irreducible k-points. The sums over the Fermi surface are at 300 K, without spin–orbit coupling. The plasma frequency is Drude's, unscreened. All electrons are taken to have one mean free path λ, which isn't calculated. Correlations that make electrons heavier are left out."], "values": {"plasma_frequency_eV": 4.23, "rms_fermi_velocity_1e5_m_per_s": 6.77, "resistivity_times_mean_free_path_1e-16_ohm_m2": 19.8, "lowest_plasma_frequency_eV": 3.14, "highest_plasma_frequency_eV": 4.68, "resistivity_times_mean_free_path_along_best_axis_1e-16_ohm_m2": 16.1, "resistivity_times_mean_free_path_along_worst_axis_1e-16_ohm_m2": 37.1}, "structure": {"cell": {"a": 4.553, "c": 11.035}, "sites": [["Ba", "2g", 0, 0.5, 0.2536], ["Ag", "1a", 0, 0, 0], ["Ga", "1c", 0.5, 0.5, 0.5], ["Ga", "1d", 0, 0, 0.5], ["Ga", "2g", 0, 0.5, 0.8701], ["Al", "1b", 0.5, 0.5, 0], ["Al", "2g", 0, 0.5, 0.6278]], "relaxed_in": "r²SCAN", "starting_structure": "a calculated one from the Alexandria database"}, "ground_state": {"method": "r²SCAN", "program": "dft", "energy_above_hull_meV_per_atom": 35, "magnetic_order": "none"}, "notes_on_the_results": {"notes": ["The plasma frequency is 4.68 eV in the ab plane and 3.14 along c, with a root mean square of 4.23. On their own k-mesh, these sums have 0.34 states per eV and atom at the Fermi level.", "The resistivity times λ is 16.1 × 10⁻¹⁶ Ω m² in the ab plane and 37.1 along c, with a harmonic mean of 19.8."]}, "run_times": {"this_property": ["r²SCAN single point with band energies (10 atoms, 196 k-points, bands at 40 k-points): 21 s on 4 vCPUs (AMD EPYC).", "r²SCAN single point with band energies, 11 runs (10 atoms, 196 k-points): from 12 s (bands at 105 k-points) to 65 s (bands at 1,964 k-points) on 16 vCPUs (AMD EPYC), summing to 5.3 min.", "BoltzTraP2, band interpolation and Boltzmann transport, 5 runs (10 atoms): from 3 s (4 bands, 40 irreducible k-points) to 15 s (6 bands, 1,470 irreducible k-points) on 4 vCPUs (Intel Xeon), summing to 32 s.", "BoltzTraP2, band interpolation and Boltzmann transport (10 atoms, 5 bands, 3,927 irreducible k-points): 2.4 min on 32 vCPUs (AMD EPYC).", "Together these used 2.7 vCPU-hours."]}}